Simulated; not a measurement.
{"formula": "In2Ir2O7", "space_group": "Fd-3m", "property": "band gap", "method": {"name": "HSE06, without phonons or spin–orbit coupling", "program": "dft", "known_error": "In our one test on a magnet of a 4d or 5d metal HSE06's gap was about 2 eV wider than the measured one, and in 44 magnetic insulators of 3d metals it missed by 0.7 eV on average."}, "notes": ["The least direct gap is taken within one spin.", "HSE06's band edges were sought on its k-mesh, at points where the ground state's bands lie at or near their edges, and where its own levels pointed to a narrower gap. So a place that symmetry doesn't fix is usually taken from those bands, and is only rough.", "HSE06 with spin–orbit coupling isn't set up here for magnets.", "Spin–orbit coupling, which is left out, may change this gap.", "An atomic sphere holds only a third to three quarters of a 4d or 5d ion's spin.", "Coordinates of k are in the reciprocal axes of the conventional cell.", "The remaining notes are on the crystal's structure and ground state.", "Without a U, r²SCAN can turn an insulating oxide or halide with moments into a metal.", "The magnetic orders were compared without spin–orbit coupling, which is strong on Ir, and can change which is lowest.", "r²SCAN can give a metal moments that are too large, or that the real one lacks, and can choose the wrong order."], "caution": "Some of these results are doubtful; see the notes after them.", "values": {"band_gap_eV": 0.86, "gap_type": "indirect", "valence_top_at": "W", "conduction_bottom_at": "near k = (0.67, 0, 0)", "least_direct_gap_eV": 0.98, "least_direct_gap_at": "near k = (0.42, 0, 0)", "band_gap_with_spin_orbit_eV": null, "sizes_of_the_largest_moments_within_atomic_spheres_μB": {"Ir": 0.52}}, "structure": {"origin_choice": 2, "cell": {"a": 10.007}, "sites": [["In", "16c", 0, 0, 0], ["Ir", "16d", 0.5, 0.5, 0.5], ["O", "8a", 0.125, 0.125, 0.125], ["O", "48f", 0.4117, 0.125, 0.125]], "relaxed_in": "r²SCAN", "starting_structure": "a calculated one from the Alexandria database"}, "ground_state": {"method": "r²SCAN", "program": "dft", "energy_above_hull_meV_per_atom": 42, "band_gap_eV": 0.0, "band_gap_with_spin_orbit_eV": 0.0, "magnetic_order": "ferromagnetic"}, "notes_on_the_results": {"notes": ["Both edges belong to the minority spin.", "HSE06's state is the lower of two that were found with the d or f orbitals filled differently, by 18 meV per atom.", "HSE06 can hold up moments and open a false gap in a compound of a 4d or 5d metal that is really a metal, as many ruthenates and molybdates are.", "The structure was relaxed as a metal's, since r²SCAN leaves it no gap.", "The remaining notes are on the crystal's structure and ground state.", "The Ir ions lie on a symmetry axis and, by a rough count from the net moment, may have their d level partly filled. Uniform strains that split it led to no clearly lower state, but no run started from a Jahn–Teller distortion that alternates from ion to ion. So r²SCAN could have missed a gap that needs such a distortion, or an order of the orbitals or charges."]}, "run_times": {"this_property": ["HSE06 single point with band energies, 5 runs (22 atoms, 4×4×4 k-mesh, spin-polarised): from 3.7 min (bands at 4 k-points) to 15 min (bands at 14 k-points) on 16 vCPUs (AMD EPYC), summing to 51 min.", "PBEsol+U single point, 3 runs (22 atoms, 2×2×2 k-mesh, spin-polarised): 9 to 13 s each on 4 vCPUs (AMD EPYC), summing to 32 s.", "PBEsol+U search for the lowest filling of the orbitals (22 atoms, 2×2×2 k-mesh, spin-polarised, light settings): 4.1 min on 4 vCPUs (AMD EPYC).", "PBEsol+U single point (22 atoms, 2×2×2 k-mesh, spin-polarised): 14 s on 4 vCPUs (AMD EPYC).", "Together these used 14 vCPU-hours."]}}